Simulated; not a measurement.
{"formula": "RuTe2", "space_group": "Pa-3", "property": "point defect", "of": {"defect": "Se on Te's site"}, "method": {"name": "HSE06 supercell at one k-point, with the atoms held where r²SCAN left them after a search in PBEsol, and corrected for its size", "program": "VASP 6.6.1, with our DFT code for the band gap and the permittivities, and pydefect 0.10.1 for the correction"}, "notes": ["Charges from +2 to −2 were calculated, in a supercell of 48 atoms whose images lie 11.2 Å apart. There, at one mean-value k-point, away from Γ, VASP relaxed 15 defect structures with PBEsol, and then, with r²SCAN, the best at each charge that the defect held. A relaxation stops, often at its first step in the second functional, once it is predicted to gain under 4 meV more in the first or 8 meV in the second, and that gain is counted. One that runs out of steps may have up to 50 meV left. The size correction (after Kumagai and Oba) uses a static permittivity of 23, from our DFT code's perturbation theory with r²SCAN. That functional gives this crystal a direct gap of only 0.51 eV, so the permittivity is a rough one, from a coarse k-mesh that avoids the points of high symmetry.", "An electron that might trap itself beside it wasn't sought. Only the nearest neighbours are listed, so longer bonds may be left out.", "The remaining notes are on the crystal's structure and ground state.", "A real form can lie above another if it is made at high pressure or temperature. DFT can also misrank two forms, as r²SCAN puts rutile above anatase, and hcp Co above bcc."], "caution": "The crystal's structure or ground state is in some doubt; see the notes after the results.", "structure": {"cell": {"a": 6.442}, "sites": [["Ru", "4a", 0, 0, 0], ["Te", "8c", 0.3734, 0.3734, 0.3734]], "relaxed_in": "r²SCAN", "starting_structure": "a measured one from the Crystallography Open Database"}, "values": {"host_band_gap_eV": 0.74, "stable_charges": [0], "transition_levels": []}, "ground_state": {"method": "r²SCAN", "program": "our DFT code", "energy_above_hull_meV_per_atom": 11, "magnetic_order": "none"}, "notes_on_the_results": {"notes": ["VASP then ran HSE06 on one of the defect's structures and on the perfect cell, with the atoms held. Those are the states that were stable in r²SCAN or might become so, and the hybrid hasn't tested any other charge. The valence-band top is the perfect cell's highest level, moved by r²SCAN's step from its k-point to the true top, and the gap of 0.7 eV is HSE06's by our DFT code. These values leave out spin–orbit coupling, which narrows the ground state's gap by 0.02 eV.", "The defect is neutral at every Fermi level, with no level found in the gap. No positive state was found to be stable in the gap. No negative state was found to be stable in the gap.", "Counting from the valence-band top, the study from r²SCAN's energies, in the same gap, has no level in the gap.", "At a charge of 0, it has 3 Ru at 2.62 Å and 1 Te at 2.72 Å, where Te had 3 Ru at 2.67 Å and 1 Te at 2.82 Å.", "The remaining notes are on the crystal's structure and ground state.", "The crystal lies 11 meV per atom above another structure of this formula, a measured one (COD 1528256) in space group Pnnm.", "In r²SCAN, a gap as narrow as this crystal's is often half the real one, or less."], "on_the_method": {"known_error": "This sort of defect wasn't checked systematically, but donors' levels deeper than 0.1 eV were 0.3 eV from measured ones on average, and anion vacancies' 0.5 eV."}}, "run_times": {"this_property": ["Our DFT code, r²SCAN single point (12 atoms, 32 k-points): 6 s on 4 vCPUs (AMD EPYC).", "Our DFT code, HSE06 single point with band energies (12 atoms, 54 k-points, bands at 2 k-points): 60 s on 16 vCPUs (AMD EPYC).", "Our DFT code, HSE06 single point (12 atoms, 54 k-points): 33 s on 16 vCPUs (AMD EPYC).", "Our DFT code, r²SCAN single point with band energies (12 atoms, 5×5×5 k-mesh, bands at 4 k-points): 8 s on 4 vCPUs (AMD EPYC).", "Our DFT code, r²SCAN DFPT permittivity and Born charges with their ground state (12 atoms, 32 k-points): 7.3 min on 4 vCPUs (AMD EPYC).", "Our DFT code, r²SCAN DFPT Γ-point phonons with their ground state (12 atoms, 32 k-points): 5.4 min on 16 vCPUs (AMD EPYC).", "pydefect, finite-size charge corrections, 12 runs: 2 to 3 s each on 4 vCPUs (AMD EPYC), summing to 28 s.", "Its runs, timed or not, include those on the perfect crystal, and the semilocal search for the defect's structures."]}}